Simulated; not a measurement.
{"film": "amorphous InGaZnO₄ of low density (4.75 g/cm³)", "defect": "one added H", "method": "Plane-wave PAW DFT in VASP 6.6.1, with the potentials In_d, Ga_d_GW, Zn, O and H, at 450 eV, in a periodic amorphous cell of about 72 metal atoms, made self-consistent at the one k-point (¼, ¼, ¼). Each run begins with a rough one in PBEsol, which in a charged cell gives a BRMIX warning, as it starts from neutral atoms. Every run is a single point at a structure that r²SCAN relaxed in our DFT code, in a cell that a learned potential had quenched. A defect's structure is a minimum from a search about one site. It needn't be the lowest there, nor its charge the stable one. The cell has one defect for about 100 O, and a uniform background cancels any charge. Its O are matched to the perfect film's by the least movement, which also names any vacant site, and a distance from the defect is from the nearest of that site and its H. r²SCAN and LAK are meta-GGAs, and HSE06 is a screened hybrid. A shift is a core electron's binding energy, as XPS sees it, less its element's mean in the perfect cell. An initial-state shift has no hole, and is that of the depth of r²SCAN's 1s level, for the metals too. A shift with the hole comes from the cost in total energy of taking an electron from one atom's O 1s, In 3d, Ga 2p or Zn 2p shell and out of the cell, while the valence electrons relax, without spin, and the atoms and the other core electrons are held. That cost less the 1s level's depth is set against its mean over eight O, or two atoms of that metal, drawn at random from the perfect cell, and the difference is added to the initial-state shift. A defect's cell is aligned with the perfect one on the levels of the half of the atoms that lie furthest from the defect. The atoms described are any hydroxyl's O, the nearest metal to any H on metal and, where electrons are trapped, the nearby metal or pair of metals whose spheres gain most s electrons in r²SCAN. Beside an H, those must also match the metals that hold the electrons in our DFT code. If that leaves no O or no metal, the most changed one is added, which is that within 4 Å whose 1s level the defect moves most, up or down. In, Ga and Zn count as bonded to O within 2.65, 2.35 and 2.5 Å, and to H within 2.45, 2.2 and 2.25, and H to O within 1.3.", "film's_making": "The film is modelled by 8 cubic, periodic and stoichiometric cells of 168 atoms, with no surface and no hydrogen of their own. A learned potential cooled each from a melt, at 10 K/ps from 1,900 to 700 K, in a swollen box that it then released, which left it less dense, with wider voids. r²SCAN relaxed the cells to zero pressure, though a cube keeps a shear stress of about 1 GPa, and aged them: it put a vacancy (neutral, and +2) or a proton at each O, or a hydride beside each metal atom, relaxed, undid that and relaxed again, and kept any form that was over 0.04 eV lower with no O–O or metal–metal bond. A wider search can still find lower ones. A sputtered or ALD film isn't made so, and its structure may differ.", "known_errors": "An initial-state shift can have the wrong sign beside a defect: in our first 450 or so defects, r²SCAN's hole added 0.4 to 1.0 eV at a hydroxyl, and took 0.3 to 1.0 eV from a metal with trapped electrons, 0.2 ± 0.1 from a hydride's metal and 0.1 ± 0.2 from an O beside a vacancy. Beside a charged defect that was alone, with no free carriers, the shifts would be roughly 0.2 eV higher for each positive charge and lower for each negative one, which can be 100% of them, and that isn't added. The few drawn atoms leave the zero of the shifts with a hole unsure by about 0.04 eV, or 8% of a shift of 0.5 eV. In five defects' cells, a cutoff of 600 eV or four k-points moved r²SCAN's shifts by at most 0.01 eV, or 2% of their mean size. Between gases, such shifts were within about 5% of those of PySCF with all electrons, though each metal had only two or three gases. No larger cell was tried, and no second code has repeated a film.", "lab_check": "Against hydroxyls' measured O 1s shifts in eight crystalline hydroxides and oxyhydroxides, r²SCAN's were 14% (0.16 eV) off on average, mostly too small, which passes our bar of 25%. LAK's and HSE06's were 12% off. In amorphous InGaZnO₄, ZnGa₂O₄ and ZnAl₂O₄, seven separations of O 1s from a metal's line, less the same in that metal's own oxide, were 92% (0.23 eV) off in r²SCAN, which misses that bar, though the sources themselves scatter by 0.1 to 0.3 eV. The shifts of metal–metal bonds in GaSe and InSe had the right sign and were 33% too small, but are too few for a test. No shift at a vacancy or a hydride was checked.", "series": "XPS shifts: added H atoms in amorphous InGaZnO₄ of low density (4.75 g/cm³)", "cell": {"name": "cell 1, site 149", "atoms_with_no_defect": "In24 Ga24 Zn24 O96", "side_Å": 13.92, "film's_density_g/cm³": 4.75}, "charge": "−1", "hydrogen_is": "a hydroxyl", "atoms_within_4_Å_of_the_defect_or_described_below,_by_their_numbers_in_this_cell,_xyz_in_Å": "H 168: 0.00 0.00 0.00; O 74: -0.90 0.12 0.40; O 149: 1.55 -0.64 -0.43; Zn 48: -1.04 -0.33 2.24; In 23: 1.31 -2.25 0.76; In 11: -2.41 0.90 -0.87; Ga 39: 1.96 -0.32 -2.15; O 166: -1.21 2.56 -1.46; O 84: 0.66 0.59 -3.07; O 85: 0.19 -2.05 2.54; O 112: -2.20 -0.26 -2.52; O 133: 0.25 -3.50 -0.48; Ga 34: 0.35 3.43 -0.91; In 6: -2.04 -2.33 -1.83; O 115: -0.28 0.80 3.65; O 142: 1.51 3.40 0.52; O 167: -3.68 1.42 0.65", "about_this_form": ["In r²SCAN this form's highest filled level lies over the conduction edge or within 0.3 eV of it, so in a larger cell the band may take its electrons.", "Its H is bonded as at charge +1, and metals nearby trap the two further electrons. Except in Ga-rich films with no In, such forms nearly always lie over their site's form at +1 in HSE06, even with the Fermi level at the conduction edge."], "atoms": [{"line": "O 1s of atom 74", "is": "a hydroxyl's O", "neighbours_(and_how_many_O_each_metal_has)": "Zn at 1.90 Å (4 O), In at 2.12 Å (5 O); H at 0.992 Å", "from_the_defect_Å": 0.99, "in_the_perfect_film": "Zn at 1.90 Å (4 O), In at 2.11 Å (6 O), In at 2.11 Å (5 O)", "moved_from_there_Å": 0.64, "initial-state_shift_in_r²SCAN_eV": -0.01, "of_which_the_change_from_the_perfect_film_eV": 0.45, "shift_with_the_hole_eV": {"r²SCAN": 0.64, "LAK": 0.74, "HSE06": 0.6}}, {"line": "In 3d of atom 6", "is": "a metal with a share of the trapped electrons", "neighbours": "O at 2.12 and 2.19 Å; nearest metal In at 3.39 Å", "from_the_defect_Å": 3.6, "in_the_perfect_film": "O at 2.06, 2.11, 2.12, 2.21, 2.42 and 2.56 Å; nearest metal Ga at 2.93 Å", "moved_from_there_Å": 1.89, "s_electrons_gained_in_r²SCAN": 0.34, "initial-state_shift_in_r²SCAN_eV": -0.37, "of_which_the_change_from_the_perfect_film_eV": -0.25, "shift_with_the_hole_eV": {"r²SCAN": -0.84, "LAK": -0.77, "HSE06": -0.91}}], "other_atoms_within_4_Å": {"columns": "the atom (and its neighbours), its distance from the defect in Å, its initial-state shift in r²SCAN, and the change in that from the perfect film, in eV", "rows": ["O 149 (InGa, was In2Ga) 1.73 -0.63 -0.75", "Zn 48 (4 O) 2.49 -0.27 -0.09", "In 23 (4 O) 2.71 -0.40 -0.49", "In 11 (5 O) 2.72 -0.37 0.04", "Ga 39 (4 O) 2.92 -0.60 -0.44", "O 166 (InGa2) 3.19 0.41 -0.02", "O 84 (In2Ga, was In3Ga) 3.19 -1.01 -0.54", "O 85 (InGaZn) 3.27 -0.21 -0.12", "O 112 (In3) 3.35 -0.62 -0.17", "O 133 (In3, was In4) 3.54 -0.17 -0.36", "Ga 34 (4 O) 3.56 0.23 -0.04", "O 115 (Ga2Zn) 3.74 0.15 -0.03", "O 142 (Ga2Zn) 3.76 0.03 -0.07", "O 167 (In2Zn) 4.00 -0.48 -0.02"]}, "initial-state_shifts_in_r²SCAN_of_the_cell's_95_O_other_than_a_hydroxyl's": {"mean_change_from_the_perfect_film_of_the_9_within_4_Å_eV": -0.23, "greatest_eV": {"here": 1.15, "at_the_same_sites_in_the_perfect_film": 1.22}, "number_over_+0.8_eV": {"here": 2, "at_the_same_sites_in_the_perfect_film": 2}}, "rough_addition_to_the_shifts_beside_the_defect_if_it_were_alone,_with_no_background_or_free_carriers,_as_a_point_charge_in_the_film's_calculated_static_permittivity_eV": -0.3, "mean_seconds_for_one_hole_on_16_vCPUs,_with_the_last_two_starting_from_r²SCAN's_orbitals": {"the start in PBEsol": 390, "r²SCAN": 604, "LAK": 712, "HSE06": 3008}, "run_times": ["r²SCAN ground state, with core levels and field gradients, in VASP, 2 runs (168 to 169 atoms): 685 to 756 s each on 16 vCPUs (AMD EPYC).", "single points with a core hole in r²SCAN, then LAK, then HSE06, in VASP, 2 runs (169 atoms): 4,415 to 5,019 s each on 16 vCPUs (AMD EPYC).", "LAK ground state, with core levels and field gradients, in VASP (169 atoms): 1,158 s on 16 vCPUs (AMD EPYC).", "HSE06 ground state, with core levels and field gradients, in VASP (169 atoms): 4,151 s on 16 vCPUs (AMD EPYC)."]}